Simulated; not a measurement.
{"formula": "BaSO3", "space_group": "Pm", "property": "electronic permittivity and Born charges", "method": {"name": "HSE06 perturbation theory, with the ions held, on the structure from r²SCAN", "program": "dft", "known_error": "In our tests of HSE06 on 19 crystals without moments, the electronic permittivity was typically 2% from the measured one, and at worst 35% too low."}, "notes": ["The indices and the reflectance, at normal incidence, hold well below the gap and above the vibrations, and the polarisability is by Clausius and Mossotti's relation. A single permittivity is a mean over directions, and the single index and the reflectance follow from the mean electronic permittivity. The principal indices are listed lowest first, and the birefringence is their spread.", "Tensors have x along a and y in the plane of a and b, and a Born tensor is that of the atom at its site's listed position, with a row for each direction of the field. An element's sites are numbered in the structure's order.", "The structure's stability wasn't tested in HSE06.", "The remaining notes are on the crystal's structure and ground state.", "The gap in r²SCAN is typically 20 to 30% too narrow, by our tests."], "caution": "The crystal's structure or ground state is in some doubt; see the notes after the results.", "values": {"electronic_permittivity": 2.85, "refractive_index": 1.69, "principal_refractive_indices": [1.667, 1.686, 1.708], "birefringence": 0.041, "reflectance_below_the_gap": 0.065, "electronic_polarisability_Å3_per_formula_unit": 7.59, "electronic_permittivity_tensor": [[2.84, 0, -0.01], [0, 2.92, 0], [-0.01, 0, 2.78]], "born_charges_e": [{"site": "Ba1", "mean": 2.71, "tensor": [[2.76, 0, 0.29], [0, 2.74, 0], [0.09, 0, 2.64]]}, {"site": "Ba2", "mean": 2.72, "tensor": [[2.72, 0, -0.29], [0, 2.7, 0], [-0.09, 0, 2.73]]}, {"site": "S1", "mean": 2.29, "tensor": [[2.16, 0, 0.69], [0, 2.86, 0], [0.74, 0, 1.87]]}, {"site": "S2", "mean": 2.25, "tensor": [[2.16, 0, -0.63], [0, 2.82, 0], [-0.67, 0, 1.78]]}, {"site": "O1", "mean": -1.64, "tensor": [[-2.43, 0, -0.21], [0, -1.28, 0], [-0.71, 0, -1.21]]}, {"site": "O2", "mean": -1.63, "tensor": [[-2.38, 0, 0.08], [0, -1.29, 0], [0.63, 0, -1.21]]}, {"site": "O3", "mean": -1.67, "tensor": [[-1.24, 0.33, 0.32], [0.1, -2.14, -0.81], [0.05, -0.39, -1.64]]}, {"site": "O4", "mean": -1.68, "tensor": [[-1.25, -0.3, -0.29], [-0.06, -2.14, -0.83], [-0.04, -0.42, -1.66]]}]}, "structure": {"cell": {"a": 4.662, "b": 5.49, "c": 6.842, "beta": 107.72}, "sites": [["Ba", "1a", 0, 0, 0], ["Ba", "1b", 0.3023, 0.5, 0.5545], ["S", "1a", 0.7249, 0, 0.4558], ["S", "1b", 0.5004, 0.5, 0.0907], ["O", "1a", 0.3807, 0, 0.4061], ["O", "1b", 0.1924, 0.5, 0.1302], ["O", "2c", 0.4853, 0.279, 0.9504], ["O", "2c", 0.8289, 0.2204, 0.598]], "relaxed_in": "r²SCAN", "starting_structure": "a calculated one from the Alexandria database"}, "ground_state": {"method": "r²SCAN", "program": "dft", "energy_above_hull_meV_per_atom": 100, "magnetic_order": "none"}, "notes_on_the_results": {"notes": ["The remaining notes are on the crystal's structure and ground state.", "Another structure of this formula, one from the Materials Project in space group P2_1/m, lies 14 meV per atom below the crystal."]}, "run_times": {"this_property": ["HSE06 single point (10 atoms, 16 k-points): 18 s on 16 vCPUs (Intel Xeon).", "HSE06 DFPT permittivity and Born charges with their ground state (10 atoms, 16 k-points, further k-points of its own for the field's response): 52 s on 16 vCPUs (Intel Xeon).", "Together these used 19 vCPU-minutes."]}}